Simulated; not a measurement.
{"formula": "Y2Ir2ZnAl", "space_group": "Ibam", "property": "optical response and colour of a metal", "method": {"name": "r²SCAN", "program": "dft", "known_error": "In our tests on 21 metals, its reflectance near 633 nm missed the measured one by 4 percentage points in the median, but by 19 to 28 in copper, TiN and AuAl₂, and in an earlier test by 38 in VN."}, "notes": ["The spectrum is that of independent particles, without local fields or spin–orbit coupling. The free electrons' damping isn't calculated, but taken as 0.1 eV. The transitions between bands are smeared by 0.1 eV, and their lifetimes, which would smooth peaks and dips, are left out.", "A reflectance is a flat surface's at normal incidence, and the colour is that of its mirror reflection in daylight. They and ε are means over polarisations. The film is free-standing and has that mean ε, and the sunlight is AM1.5G. The sphere is far smaller than the wavelength, and a value for a range is a mean over photon energy.", "The lowest plasmon is taken as the first energy at which ε₁ rises through zero with an ε₂ under 2, or under 5 if that zero is sharp. The strongest peak of energy loss can lie far higher. Over 8 eV ε₁ often grazes zero, so the plasmon can be many eV wide, and another zero could have counted. Its energy hasn't been tested against measurement."], "values": {"unscreened_plasma_energy_of_free_electrons_eV": 3.88, "least_unscreened_plasma_energy_over_polarisations_eV": 2.72, "polarisation_of_plasmon_and_onset": "along c", "lowest_plasmon_eV": 14.77, "interband_onset_eV": null, "reflectance_percent": {"450 nm": 55, "550 nm": 54, "633 nm": 61, "650 nm": 61}, "permittivity_at_633_nm": {"ε1": -6.0, "ε2": 21}, "interband_ε2": {"0.5 eV": 49, "0.75 eV": 33, "1 eV": 32, "1.25 eV": 31, "1.5 eV": 30, "2 eV": 19, "3 eV": 14, "5 eV": 7.5}, "plasmonic_quality_−ε1/ε2_at_633_nm": 0.29, "colour_CIELAB": {"L*": 79, "a*": 4, "b*": 1, "C*": 4}, "sunlight_absorbed_by_an_opaque_piece_percent": 40, "daylight_through_a_10_nm_film_percent": 26, "width_of_hyperbolic_range_eV": 0.0, "absorption_of_a_small_sphere_in_water_um2_per_um3": {"400 to 700 nm": 15, "700 to 1350 nm": 4.6}, "mean_interband_ε2_from_800_to_2500_nm": 33}, "structure": {"cell": {"a": 5.711, "b": 14.11, "c": 5.751}, "sites": [["Y", "8j", 0.2361, 0.1719, 0], ["Ir", "8j", 0.2324, 0.3861, 0], ["Zn", "4a", 0, 0, 0.25], ["Al", "4b", 0.5, 0, 0.25]], "relaxed_in": "r²SCAN", "starting_structure": "a calculated one from the Alexandria database"}, "ground_state": {"method": "r²SCAN", "program": "dft", "energy_above_hull_meV_per_atom": 45, "magnetic_order": "none"}, "notes_on_the_results": {"notes": ["The free electrons' plasma energy is 3.88 eV (4.2 along a, 2.7 along b and 4.5 along c). The plasmon is given for light polarised along c, where the crystal conducts best. That polarisation's ε₁ first rises through zero at 1.16 eV, but with an ε₂ of 32 that is too damped to count as a plasmon. The lowest zero that is sharp, or has little loss, is the plasmon at 14.77 eV.", "For light polarised along c, the ε₂ of the transitions between bands is already over 1 at 0.3 eV, the lowest energy that is looked at, so no onset is given. A clear window, in which it stays under 1 just above the plasmon, is looked for only where the plasmon lies under 5 eV.", "At 633 nm, by axis, ε is −11 + 21i along a, 2.5 + 20i along b and −9.9 + 21i along c. Depending on the polarisation, it reflects 66% along a, 51% along b and 65% along c, a contrast of 14 points by the unrounded values.", "The absorption of a small sphere of it in water has no strong, clear peak between 0.5 and 5 eV, but rises to 69 μm² per μm³ by 5 eV. The sphere's plasmon needs ε₁ near −3.5 and a small ε₂.", "From 0.59 eV to 3.01 eV, ε₁ is negative for one polarisation and positive for another, and that is the widest of several such stretches. But to count as hyperbolic it has to be larger in size than ε₂ in both, and no such range is 0.05 eV wide. Within that stretch it comes nearest at 2.35 eV, where ε is −4.9 + 16i along a, 6.3 + 15i along b and −6.2 + 15i along c."]}, "run_times": {"this_property": ["r²SCAN single point with independent-particle optics (12 atoms, 243 k-points, 181 bands, k·p interpolation between the k-points): 2.0 min on 4 vCPUs (AMD EPYC)."]}}